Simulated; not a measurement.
{"formula": "YCuSnSe3", "space_group": "P2_1/m", "property": "effective masses", "method": {"name": "r²SCAN without spin–orbit coupling or phonons, as the bare bands' conductivity masses, averaged over each edge's carriers at 300 K", "program": "The DFT code and BoltzTraP2 26.3.1", "known_error": "In our tests against HSE06 with spin–orbit coupling, r²SCAN's mean masses were 8% off for the electrons of 12 semiconductors and 13% off for the holes of nine, which were mostly too light."}, "notes": ["A carrier's mass is the harmonic mean over directions.", "The distance to the next band is the least at one k-point, among the states within 0.1 eV of the edge.", "Spin–orbit coupling on its heavy atoms can change the masses markedly.", "Coordinates of k are in the reciprocal axes of the conventional cell.", "The remaining notes are on the crystal's structure and ground state.", "r²SCAN puts Cu's and Ag's filled d levels too high, so such a compound's gap is typically 0.6 to 1.1 eV too narrow, and can close."], "values": {"electron_mass_mₑ": 0.56, "electron_masses_by_direction_mₑ": {"at 23° from [101]": 0.26, "along b": 0.97, "at 7° from [10−1]": 2.7}, "electron_density_of_states_mass_mₑ": 1.1, "effective_density_of_conduction_states_at_300_K_per_cm3": 2.8e+19, "conduction_bottom_at": "zone-boundary point k = (0.5, 0, 0)", "distance_to_the_next_conduction_band_eV": 0.4, "hole_mass_mₑ": 1.3, "hole_masses_by_direction_mₑ": {"at 7° from c": 0.86, "at 7° from the normal to the bc plane": 1.2, "along b": 3.0}, "hole_density_of_states_mass_mₑ": 2.3, "effective_density_of_valence_states_at_300_K_per_cm3": 8.8e+19, "valence_top_at": "Γ", "distance_to_the_next_valence_band_eV": 0.0}, "structure": {"cell": {"a": 4.146, "b": 10.649, "c": 6.991, "beta": 106.7}, "sites": [["Y", "2a", 0, 0, 0], ["Cu", "2e", 0.4377, 0.25, 0.9417], ["Sn", "2e", 0.6023, 0.25, 0.5153], ["Se", "2e", 0.0638, 0.25, 0.158], ["Se", "4f", 0.3651, 0.0658, 0.724]], "relaxed_in": "r²SCAN", "starting_structure": "a calculated one from the Alexandria database"}, "ground_state": {"method": "r²SCAN", "program": "dft", "energy_above_hull_meV_per_atom": 31, "magnetic_order": "none"}, "run_times": {"this_property": ["r²SCAN single point with band energies, 6 runs (12 atoms, 40 k-points): from 9 s (bands at 64 k-points) to 27 s (bands at 264 k-points) on 16 vCPUs (AMD EPYC), summing to 2.1 min.", "BoltzTraP2, band interpolation and Boltzmann transport (12 atoms, 6 bands, 810 irreducible k-points): 31 s on 4 vCPUs (AMD EPYC).", "Together these used 35 vCPU-minutes."]}}